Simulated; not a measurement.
{"formula": "GaAlO3", "space_group": "Pna2_1", "property": "point defect", "of": {"defect": "Ga on Al's site", "site": ["Al", "4a", 0.1888, 0.1576, 0.4093]}, "method": {"name": "DD-RSH-CAM supercell at one k-point, with the atoms held where r²SCAN left them after a search in PBEsol, and corrected for its size", "program": "VASP 6.6.1, with our DFT code for the band gap and the permittivities, and pydefect 0.10.1 for the correction"}, "notes": ["An electron that might trap itself beside it wasn't sought. This Ga has no valence electron left to give once the defect's charge is 0, so at +2 the further holes are on the host's atoms. Only the nearest neighbours are listed, so longer bonds may be left out.", "In our tests on nine oxides of Zn, Cd or main-group metals, DD-RSH-CAM's gap was always wider than the measured one, by 0.7 eV on average. So this gap may be too wide, and levels may lie nearer one edge or both than is given.", "The remaining notes are on the crystal's structure and ground state.", "The gap in r²SCAN is typically 20 to 30% too narrow, by our tests."], "caution": "Some of these results are doubtful; see the notes after them.", "values": {"host_band_gap_eV": 7.0, "stable_charges": null, "transition_levels": [{"charges": "+2/+1", "above_valence_band_eV": null, "below_conduction_band_eV": null}, {"charges": "+1/0", "above_valence_band_eV": null, "below_conduction_band_eV": null}]}, "structure": {"cell": {"a": 4.94, "b": 8.513, "c": 9.063}, "sites": [["Ga", "4a", 0.1811, 0.1495, 0], ["Ga", "4a", 0.1848, 0.8421, 0.1862], ["Al", "4a", 0.1787, 0.4659, 0.2016], ["Al", "4a", 0.1888, 0.1576, 0.4093], ["O", "4a", 0.0175, 0.6793, 0.0592], ["O", "4a", 0.0301, 0.3359, 0.0597], ["O", "4a", 0.0372, 0.0126, 0.5605], ["O", "4a", 0.1491, 0.8308, 0.8223], ["O", "4a", 0.1511, 0.5073, 0.7909], ["O", "4a", 0.1685, 0.155, 0.7954]], "relaxed_in": "r²SCAN", "starting_structure": "a calculated one from the Materials Project"}, "ground_state": {"method": "r²SCAN", "program": "our DFT code", "energy_above_hull_meV_per_atom": 30, "magnetic_order": "none"}, "notes_on_the_results": {"notes": ["Charges from +2 to −2 were calculated, in a supercell of 80 atoms whose images lie 9.8 Å apart. There, at one mean-value k-point, away from Γ, VASP relaxed 18 defect structures with PBEsol, and then, with r²SCAN, the best at each charge that the defect held. A relaxation stops, often at its first step in the second functional, once it is predicted to gain under 4 meV more in the first or 8 meV in the second, and that gain is counted. One that runs out of steps may have up to 50 meV left. The size correction (after Kumagai and Oba) uses a static permittivity of 13.6 to 15.5 by axis. Of two sites it is on the one that is lowest at a charge of 0, by 0.09 eV in PBEsol. Its other charges were started only there, and on another site its levels may differ.", "VASP then ran DD-RSH-CAM on three of the defect's structures and on the perfect cell, with the atoms held. Those are the states that were stable in r²SCAN or might become so, and the hybrid hasn't tested any other charge. The valence-band top is the perfect cell's highest level, moved by r²SCAN's step from its k-point to the true top, and the gap of 7.0 eV is DD-RSH-CAM's by our DFT code. DD-RSH-CAM's share of exact exchange falls from 100% at short range to 29% at long range, which is the inverse of the crystal's electronic permittivity, and is half way between at 0.3 Å.", "The study in r²SCAN has these doubts. A hole traps itself beside it by 1.30 eV, and in the perfect crystal by 1.29 eV, so the defect hardly binds it, and the energy and levels at a charge of +1 aren't counted. The hybrid ran only on its structures, so a level beside a charge of +1 isn't settled here either.", "As the Fermi level rises through the gap, the defect's charge seems to go from +2 to +1, then 0. (+2/+1) isn't settled, and came out 0.13 eV above the valence-band top and 6.88 eV below the conduction-band bottom. (+1/0) isn't settled, and came out 2.05 eV above the valence-band top and 4.95 eV below the conduction-band bottom. No negative state was found to be stable in the gap.", "Counting from the valence-band top, the study from r²SCAN's energies, in HSE06's gap of 5.3 eV, has (+1/0) at 1.30 eV. That puts (+1/0) 3.98 eV below HSE06's conduction-band bottom. That study's energy at a charge of +1 isn't plain r²SCAN's, whose self-interaction tends to spread a carrier. The trapped hole's energy is taken from its orbital, as calculated in the same structure without that carrier. Not all of that study's levels are settled.", "At a charge of 0, it has 6 O at 1.90 to 2.26 Å, where Al had 6 O at 1.85 to 2.19 Å. At a charge of +1, with one unpaired electron and 85% of the atoms' spin on one O, it has 6 O at 1.89 to 2.27 Å, where Al had 6 O at 1.85 to 2.19 Å. At a charge of +2, it has 6 O at 1.87 to 2.12 Å, where Al had 6 O at 1.85 to 2.19 Å, and lies 0.3 Å off the site, and one O atom has moved 1.0 Å off its site, and two O have formed a bond of 1.57 Å.", "At a charge of +2, DD-RSH-CAM leaves a force of 1.9 eV/Å, net of any in the perfect cell, on an atom, so that state might gain up to some tenths of an eV by relaxing. With self-interaction taken out, the study in r²SCAN traps a hole 1.30 eV from the valence-band top, at a charge of +1. Methods can differ by half an eV or more on such a carrier, even on one structure.", "That near the valence-band top, and at so high a charge, (+2/+1) may not lie in the gap at all, given the error of the correction for the cell's size.", "Another form of this crystal is 3 meV per atom lower, so this one may be unstable to a distortion that this supercell can't hold."], "on_the_method": {"known_error": "This sort of defect wasn't checked systematically, but donors' levels deeper than 0.1 eV were 0.4 eV from measured ones on average, and anion vacancies' 0.2 eV."}}, "run_times": {"this_property": ["Our DFT code, r²SCAN DFPT permittivity and Born charges with their ground state (40 atoms, 24 k-points, further k-points of its own for the field's response): 35 s on 16 vCPUs (AMD EPYC).", "Our DFT code, RPA@r²SCAN dielectric matrix at one q-point with its ground state (40 atoms, 2 k-points, 1,590 empty bands, 150 eV screening cutoff): 63 s on 16 vCPUs (AMD EPYC).", "Our DFT code, DD-RSH-CAM single point (40 atoms, 16 k-points): 3.3 min on 16 vCPUs (AMD EPYC).", "Our DFT code, DD-RSH-CAM's screened stand-in single point with band energies (40 atoms, 16 k-points, bands at 1 k-point): 2.8 min on 16 vCPUs (AMD EPYC).", "Our DFT code, r²SCAN single point (40 atoms, 24 k-points): 20 s on 4 vCPUs (AMD EPYC).", "Our DFT code, HSE06 single point with band energies (40 atoms, 16 k-points, bands at 1 k-point): 2.2 min on 16 vCPUs (AMD EPYC).", "Our DFT code, r²SCAN single point with band energies (40 atoms, 54 k-points, bands at 4 k-points): 14 s on 16 vCPUs (AMD EPYC).", "Our DFT code, r²SCAN DFPT Γ-point phonons, permittivity and Born charges with their ground state (40 atoms, 24 k-points, further k-points of its own for the field's response): 2.5 min on 16 vCPUs (AMD EPYC).", "pydefect, finite-size charge corrections, 22 runs: 2 to 4 s each on 4 vCPUs, summing to 49 s.", "Its runs, timed or not, include those on the perfect crystal, and the semilocal search for the defect's structures."]}}